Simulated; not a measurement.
{"material": "amorphous Si₇₇P₂₃ oxide", "family": "silicate glasses and oxynitrides", "design": {"base": "Si", "second": "P", "second_percent": 23, "third": null, "third_percent": 0, "fourth": null, "fourth_percent": 0, "nitrogen": 0}, "nominal_atomic_percent": {"O": 67.9, "P": 7.38, "Si": 24.72}, "method": "One cell of this glass, which learned potentials quenched from the melt and DFT then relaxed. One cell's values scatter about the glass's. Springs kept the hot anions from pairing. So fast a quench leaves more disorder than a real glass has, and the composition may really crystallise or unmix. VASP then calculated the cells in r²SCAN+rVV10 at one k-point, without spin. A cell counts as relaxed if no force is over 0.15 eV/Å. A learned potential proposes how the ions follow a strain or a field, and directions in which it slides are pinned. That can leave one cell's modulus a fifth too high. The moduli are Voigt's averages, an upper bound. Neighbours are counted within 1.32 times the cation's usual distance to its three nearest anions, and their means are over the cations. The mean bond length averages each kind of bond's median. The formation energy is from the elements' crystals and molecules, whose runs had their own cutoff and k-meshes, with no correction. The electrons' responses are plain r²SCAN's. The spectrum is of independent electrons on a finer mesh, with the empty bands raised by HSE06's shift. Tauc's line is fitted where α is 30,000 to 200,000 per cm, and no gap is given where it ends well below the cells' lowest transitions. The index is at 633 nm, from ε∞ in a finite field, with that spectrum's dispersion.", "check_against_measurements": {"summary": "Against measurements on dense films and bulk glasses of oxides and oxynitrides, this method's mean error, and its root-mean-square error in a change, were: density 1% low and 5% (45 cases); Young's modulus 18% low and 21% (29 cases); index 1% high and 3% (34 cases); dielectric constant κ 3% low and 37% (76 cases); Tauc gap 13% low and 23% (31 cases, and 1 with no value). Over amorphous materials of all sorts, they were 1% high and 2% for 50 bond lengths, and 1% high and 13% for 53 coordination numbers. No formation energy or thermal conductivity was compared.", "properties": {"density": {"bar": "met", "least_change_taken_as_resolved": "12%"}, "Young's modulus": {"bar": "missed, with an error in a change of 21% (23% among films), against a bar of 11% and 64% for predicting no change", "least_change_taken_as_resolved": "26%"}, "refractive index": {"bar": "missed, with an error in a change of 4.1% among films, against a bar of 3.5% and 19% for predicting no change", "least_change_taken_as_resolved": "7%"}, "dielectric constant κ": {"bar": "missed, with an error in a change of 37% (45% among films), against a bar of 15% and 90% for predicting no change", "least_change_taken_as_resolved": "57%"}, "Tauc gap": {"bar": "missed, with an error in a change of 23%, against a bar of 9% and 39% for predicting no change", "least_change_taken_as_resolved": "26%"}, "mean bond length": {"bar": "missed, with an error in a change of 2.7% among films, against a bar of 2% and 22% for predicting no change", "least_change_taken_as_resolved": "4%"}, "mean coordination number": {"bar": "missed, with an error in a change of 13% (15% among films), against a bar of 10% and 69% for predicting no change", "least_change_taken_as_resolved": "17%"}}}, "atoms_in_the_cell": {"O": 70, "P": 8, "Si": 25}, "density_g_per_cm3": 2.233, "youngs_modulus_gpa": 67.196, "mean_coordination": 4.03, "mean_bond_length_angstrom": 1.604, "formation_energy_ev_per_atom": -2.786, "static_dielectric_constant": 3.878, "refractive_index": 1.464, "tauc_gap_ev": 8.095, "bulk_modulus_gpa": 34.606, "shear_modulus_gpa": 28.561, "electronic_dielectric_constant": 2.122, "hse06_gap_between_levels_at_gamma_ev": 6.362, "failures": [], "structure_from_the_learned_potential": {"cubic_cell_side_angstrom": 11.522, "positions_angstrom": {"O": [[6.522, 4.17, 1.684], [1.055, 10.685, 3.909], [0.829, 3.841, 4.675], [7.078, 9.122, 8.172], [9.559, 0.271, 4.542], [6.341, 1.371, 0.764], [8.023, 0.205, 9.467], [1.2, 9.042, 5.846], [5.588, 8.891, 3.591], [2.257, 2.099, 6.201], [1.318, 0.586, 10.758], [3.131, 10.184, 10.892], [7.602, 4.057, 3.995], [7.312, 2.381, 8.534], [5.386, 5.558, 6.229], [0.704, 5.643, 9.153], [6.01, 2.154, 3.205], [1.262, 4.633, 7.001], [6.321, 11.499, 7.488], [3.698, 7.145, 1.272], [10.559, 10.541, 6.684], [2.079, 3.615, 10.017], [9.423, 9.762, 9.41], [6.734, 4.235, 10.621], [5.298, 9.303, 6.181], [4.559, 9.76, 8.621], [1.896, 11.174, 1.544], [0.39, 6.969, 1.448], [10.765, 3.692, 8.315], [11.473, 8.42, 7.726], [2.24, 5.078, 1.628], [2.415, 6.026, 10.867], [7.006, 8.861, 1.413], [4.393, 4.856, 0.324], [8.025, 6.598, 4.439], [8.175, 9.146, 3.8], [1.405, 8.299, 3.471], [10.718, 5.969, 7.202], [9.905, 4.848, 4.871], [10.262, 7.638, 3.35], [0.797, 10.386, 8.785], [0.974, 1.445, 8.312], [7.779, 8.103, 10.536], [6.612, 11.105, 2.771], [5.202, 2.266, 10.04], [11.2, 4.688, 2.494], [10.454, 0.485, 9.711], [8.755, 0.898, 6.948], [11.361, 9.522, 1.857], [5.914, 3.064, 6.044], [3.026, 4.795, 5.315], [4.128, 7.173, 4.811], [5.039, 4.768, 3.716], [3.255, 9.609, 4.52], [0.994, 6.305, 5.074], [0.309, 4.824, 11.45], [3.72, 1.057, 0.319], [5.258, 8.599, 10.905], [6.454, 6.483, 0.475], [7.708, 4.848, 6.493], [10.988, 0.554, 2.314], [11.284, 1.467, 6.15], [5.876, 4.389, 8.255], [1.496, 11.235, 6.607], [9.092, 10.994, 0.117], [9.056, 7.461, 8.33], [8.433, 1.374, 2.37], [5.51, 11.193, 10.541], [10.279, 2.6, 3.671], [9.638, 8.026, 5.838]], "P": [[1.232, 1.239, 6.763], [1.504, 4.999, 5.477], [1.732, 9.416, 4.493], [3.271, 5.874, 0.711], [9.26, 11.118, 10.198], [6.216, 4.32, 6.73], [1.424, 4.867, 10.329], [11.509, 4.871, 7.927]], "Si": [[6.846, 1.099, 2.276], [4.585, 9.899, 10.241], [6.288, 3.274, 9.397], [6.057, 4.948, 0.38], [10.032, 0.41, 6.09], [6.594, 8.037, 0.096], [0.045, 8.082, 2.543], [6.227, 3.759, 3.218], [10.255, 7.536, 7.251], [8.317, 5.092, 4.971], [5.2, 1.118, 11.186], [6.883, 9.52, 2.874], [4.62, 8.717, 4.835], [0.622, 5.38, 1.431], [4.391, 5.59, 4.945], [7.58, 0.867, 8.039], [0.482, 9.921, 7.209], [2.525, 11.51, 0.098], [0.535, 10.903, 2.331], [8.288, 8.617, 9.117], [0.532, 0.32, 9.392], [10.912, 4.011, 3.931], [9.779, 1.162, 3.207], [9.022, 7.885, 4.364], [5.809, 9.946, 7.594]]}}, "structure_relaxed_by_dft": {"cubic_cell_side_angstrom": 11.545, "positions_angstrom": {"O": [[6.547, 4.201, 1.709], [1.062, 10.694, 3.91], [0.833, 3.87, 4.7], [7.092, 9.147, 8.178], [9.573, 0.279, 4.539], [6.35, 1.378, 0.766], [8.051, 0.209, 9.476], [1.185, 9.07, 5.85], [5.588, 8.938, 3.601], [2.222, 2.113, 6.196], [1.32, 0.584, 10.763], [3.136, 10.211, 10.904], [7.615, 4.049, 4.023], [7.333, 2.385, 8.565], [5.387, 5.548, 6.263], [0.708, 5.63, 9.186], [6.028, 2.155, 3.208], [1.267, 4.668, 7.019], [6.33, 11.525, 7.507], [3.699, 7.162, 1.252], [10.558, 10.562, 6.68], [2.069, 3.596, 10.026], [9.436, 9.788, 9.414], [6.752, 4.235, 10.664], [5.306, 9.325, 6.194], [4.572, 9.783, 8.641], [1.893, 11.192, 1.533], [0.397, 6.978, 1.453], [10.802, 3.695, 8.308], [11.483, 8.444, 7.731], [2.257, 5.095, 1.635], [2.441, 5.997, 10.884], [7.017, 8.872, 1.424], [4.414, 4.867, 0.351], [8.044, 6.594, 4.437], [8.179, 9.151, 3.818], [1.391, 8.304, 3.486], [10.746, 5.984, 7.245], [9.925, 4.844, 4.897], [10.276, 7.649, 3.355], [0.812, 10.411, 8.776], [0.974, 1.444, 8.309], [7.788, 8.144, 10.556], [6.651, 11.128, 2.766], [5.219, 2.274, 10.062], [11.241, 4.698, 2.515], [10.48, 0.471, 9.695], [8.757, 0.907, 6.951], [11.381, 9.54, 1.866], [5.951, 3.066, 6.097], [3.02, 4.832, 5.332], [4.165, 7.183, 4.828], [5.055, 4.762, 3.75], [3.244, 9.598, 4.539], [0.985, 6.333, 5.1], [0.333, 4.821, 11.485], [3.724, 1.056, 0.309], [5.266, 8.626, 10.935], [6.47, 6.503, 0.462], [7.721, 4.872, 6.512], [11.013, 0.551, 2.322], [11.283, 1.477, 6.165], [5.922, 4.408, 8.29], [1.465, 11.273, 6.589], [9.137, 11.03, 0.093], [9.066, 7.478, 8.348], [8.456, 1.39, 2.366], [5.522, 11.219, 10.562], [10.313, 2.604, 3.678], [9.647, 8.019, 5.849]], "P": [[1.208, 1.247, 6.762], [1.502, 5.029, 5.495], [1.724, 9.422, 4.497], [3.287, 5.882, 0.712], [9.286, 11.144, 10.196], [6.241, 4.332, 6.763], [1.435, 4.851, 10.357], [11.541, 4.883, 7.947]], "Si": [[6.869, 1.104, 2.275], [4.594, 9.923, 10.262], [6.313, 3.281, 9.431], [6.08, 4.964, 0.396], [10.031, 0.415, 6.092], [6.604, 8.062, 0.098], [0.035, 8.093, 2.544], [6.243, 3.759, 3.234], [10.269, 7.548, 7.268], [8.335, 5.092, 4.986], [5.211, 1.122, 11.208], [6.896, 9.54, 2.881], [4.629, 8.737, 4.847], [0.634, 5.389, 1.445], [4.403, 5.597, 4.968], [7.59, 0.872, 8.052], [0.466, 9.947, 7.204], [2.527, 11.534, 0.089], [0.537, 10.922, 2.331], [8.298, 8.64, 9.129], [0.54, 0.319, 9.394], [10.938, 4.017, 3.95], [9.802, 1.172, 3.203], [9.034, 7.889, 4.37], [5.816, 9.971, 7.606]]}}, "run_times": ["melt and quench on the learned potential PET-MAD-S 1.6, 3 runs (103 atoms): 3,433 to 6,116 s each on 4 vCPUs (AMD EPYC, Intel Xeon).", "r²SCAN+rVV10 relaxation in VASP, 6 runs (96 to 103 atoms): 302 to 518 s each on 16 vCPUs (AMD EPYC, Intel Xeon).", "r²SCAN response to a field in VASP, 4 runs (96 to 103 atoms): 743 to 1,644 s each on 16 vCPUs (AMD EPYC).", "r²SCAN response to a field in VASP (again, by damped steps, as the Born charges had missed their sum rule), 2 runs (103 atoms): 1,352 to 1,549 s each on 16 vCPUs (AMD EPYC).", "r²SCAN+rVV10 force constants in VASP, 4 runs (96 to 103 atoms): 463 to 589 s each on 16 vCPUs (AMD EPYC, Intel Xeon).", "r²SCAN+rVV10 elastic constants in VASP, 6 runs (96 to 103 atoms): 597 to 911 s each on 16 vCPUs (AMD EPYC).", "HSE06 levels in VASP, 4 runs (96 to 103 atoms): 113 to 162 s each on 16 vCPUs (AMD EPYC).", "r²SCAN optical spectrum in VASP, 4 runs (96 to 103 atoms): 437 to 812 s each on 16 vCPUs (AMD EPYC, Intel Xeon).", "melt and quench on the learned potential PET-MAD-S 1.6 (with VASP's single points, to correct its pressure), 3 runs (96 to 103 atoms): 4,314 to 6,406 s each on 4 vCPUs (AMD EPYC)."]}